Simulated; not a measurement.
{"material": "amorphous SiO₂/largely crystalline HfO₂ with an oxide layer of Eu", "family": "dipole layers between amorphous silica and largely crystalline hafnia", "design": {"dopant": "Eu", "codopant": null, "share": 50}, "added_cations_1e14_per_cm2": {"Eu": 7.26}, "method": "Learned potentials made this structure. NEP89 quenched the two films, and PET-MAD relaxed them, and then, with every mass set to 25 u, melted the middle of the stack at 5000 K, held it at 3200 K for 4.5 ps, cooled it to 1400 K in 9 ps and then to 100 K, and relaxed it. r²SCAN in VASP at 420 eV (PAW, Γ point, dipole correction) then relaxed it for up to 12 steps, towards 0.12 eV/Å. Atoms tagged 0 stayed where the potentials put them, and those tagged 2 moved as one body. A threshold shift is the vacuum step of a blank, which is the same stack with a layer of HfO₂, less this stack's. The learned potential is poor for open 4f shells, so it melted Y in place of Eu, and only the DFT relaxation tells the two apart. There Eu is trivalent, with its 4f electrons held in the core, so their levels are left out of the gap. Our DFT code has no PAW file of Eu, Gd or Yb with 4f in the core, so VASP calculated these cells. The undoped ones are our DFT code's.", "check_against_measurements": "This method missed its check: for six elements, differences between mean shifts were 0.32 V off, where 0.25 was allowed and predicting no change gives 0.44. That supports a large change's direction, and not its size. The other quantities are unchecked. No measured shift was compared for Eu.", "limits": "There is no silicon channel, gate metal or fixed charge, and the layer was put at the interface by hand. The potentials have no explicit long-range electrostatics. PET-MAD's energies favour large dipoles more than r²SCAN's do, so it probably exaggerates differences between layers. The slab's free faces can set its gap. The melt's height is fixed by an assumed volume for each oxide, which the added thickness mostly repeats.", "note": "This is one small glass. Its step scatters from glass to glass by 0.6 to 1.2 V, depending on the layer, so only the mean of many is a prediction. A state's shares are of its weight inside VASP's PAW spheres, and another division would give other shares.", "zero_of_the_shifts": "The blank only adds HfO₂ to HfO₂, which should shift nothing, yet its vacuum step lies 0.26 ± 0.05 V from that of the stack with no layer, for an unknown cause. So the zero of these shifts is unsure by about that much, and those from the blank were mostly more negative than the measured ones.", "threshold_shift_of_all_cells_V": {"mean": -0.406, "standard_error": 0.071, "cells": 128, "mean_from_the_stack_with_no_layer": -0.141}, "r2SCAN": {"vacuum_step_hafnia_less_silica_eV": -1.202, "slab_gap_eV": 3.806, "highest_filled_state_shares": {"O": 0.89, "Si": 0.0, "Hf": 0.02, "Eu": 0.09}, "lowest_empty_state_shares": {"O": 0.15, "Si": 0.0, "Hf": 0.84, "Eu": 0.01}, "threshold_shift_V": -0.187, "largest_force_left_eV_per_angstrom": 0.128, "dopants": {"Eu": {"effective_coordination_number": 5.57, "oxygen_bond_angstrom": 2.321, "share_of_its_oxygens_on_Si": 0.38, "share_of_its_oxygens_on_Hf": 0.54}}, "Si_O_Si_bridges": 42, "oxygens_on_one_Si": 12, "O_O_bonds": 0}, "structure_from_the_learned_potentials": {"cell_angstrom": [10.5, 10.5, 29.0], "elements": "O O O Si O O Si Si O O O O O O Si O O Si Si O O O Si O O Si Si Si Si O O O Si Si O O O O O O O O O Si O Si O O O O O O Si Si Si O Si O Si O Si O O Si O Si Si O O O O O O O Hf O O O Hf O O O Hf O O O O Hf Hf Hf O Hf Hf Hf O Hf Hf O Hf O Hf Hf O O O Hf Hf O O O O O Hf O O O Hf O O O Hf Hf O Hf O Hf Hf O O O O O O O O O Hf O O O O O O O Eu O O O O O O Eu Eu Eu O O Eu O Eu O Eu O O Eu", "tags": "00101011101100111000011000001111010101111000110011001100011111110000110021212221121112122211212111211121221221111212221222212111111222112222121211111111111111111111", "positions_angstrom": [[1.993, 1.491, 8.711], [4.124, 2.274, 7.314], [2.191, 8.784, 12.244], [9.264, 4.665, 5.79], [0.453, 10.433, 11.149], [5.684, 2.677, 5.283], [4.911, 9.97, 9.342], [3.794, 4.109, 11.021], [8.665, 8.779, 9.842], [8.797, 4.752, 7.344], [10.035, 5.538, 16.476], [0.696, 5.59, 9.127], [2.145, 7.383, 7.774], [10.11, 0.345, 8.466], [6.472, 5.202, 10.487], [10.179, 8.32, 12.567], [3.48, 3.521, 9.565], [0.971, 0.713, 7.704], [4.201, 2.12, 5.708], [4.209, 0.537, 5.346], [8.827, 8.846, 5.799], [4.597, 2.881, 11.811], [8.714, 10.238, 9.09], [0.707, 1.694, 6.421], [6.186, 9.282, 5.779], [2.077, 8.446, 6.541], [9.853, 7.606, 6.109], [4.667, 9.713, 6.167], [5.128, 1.372, 11.559], [3.61, 9.385, 10.137], [6.613, 1.476, 12.245], [6.549, 4.283, 9.141], [0.854, 7.152, 8.739], [8.136, 0.963, 11.955], [7.365, 2.613, 7.413], [4.882, 5.339, 10.837], [4.688, 10.034, 7.755], [7.319, 7.962, 12.063], [9.017, 3.761, 9.511], [0.857, 8.046, 10.082], [4.254, 0.208, 12.303], [10.065, 7.369, 7.736], [2.804, 2.816, 5.135], [7.881, 3.848, 8.331], [5.194, 0.958, 9.984], [0.57, 0.696, 15.622], [1.689, 9.894, 7.146], [1.978, 3.761, 7.412], [2.732, 4.724, 12.015], [7.181, 6.573, 9.954], [3.549, 8.567, 5.866], [7.71, 10.076, 7.803], [3.686, 9.253, 11.765], [10.382, 4.533, 10.076], [2.926, 2.761, 8.281], [8.186, 3.61, 5.116], [1.425, 3.113, 6.027], [6.102, 8.998, 9.819], [9.345, 9.176, 13.737], [10.342, 0.536, 17.062], [7.285, 8.112, 10.465], [2.178, 0.492, 15.645], [9.224, 2.057, 12.4], [0.768, 8.899, 11.445], [9.304, 6.249, 5.373], [7.235, 2.443, 5.791], [7.643, 9.903, 6.192], [7.726, 0.898, 5.5], [8.237, 0.708, 10.331], [0.829, 3.256, 10.342], [0.268, 4.088, 5.456], [0.856, 7.983, 5.558], [8.335, 4.835, 23.831], [6.939, 8.388, 19.942], [1.791, 3.082, 23.455], [9.703, 3.502, 18.14], [8.333, 1.335, 23.827], [0.319, 10.083, 22.07], [9.706, 8.332, 22.356], [4.446, 1.324, 20.266], [8.526, 4.991, 14.412], [0.317, 3.084, 22.068], [5.827, 8.475, 18.165], [7.539, 2.183, 15.485], [9.415, 4.97, 20.244], [3.042, 10.09, 21.872], [4.106, 8.348, 20.216], [1.792, 10.083, 23.457], [1.792, 6.581, 23.451], [7.042, 6.582, 23.459], [1.92, 9.295, 18.372], [5.332, 2.971, 19.526], [4.458, 8.335, 22.353], [3.287, 10.234, 19.691], [3.086, 8.335, 23.823], [7.871, 10.211, 19.757], [7.437, 6.308, 19.867], [7.155, 10.045, 17.914], [7.038, 3.082, 23.456], [8.307, 10.194, 12.992], [8.579, 3.036, 19.768], [10.355, 5.447, 18.444], [0.643, 1.334, 23.883], [5.297, 10.096, 15.439], [3.086, 4.832, 23.821], [9.705, 1.333, 22.356], [0.57, 1.854, 11.645], [5.894, 8.336, 23.884], [5.568, 3.082, 22.065], [6.915, 4.883, 16.366], [9.486, 1.222, 20.133], [9.587, 9.121, 19.714], [5.898, 1.342, 16.228], [3.044, 6.584, 21.867], [5.092, 2.564, 17.653], [5.57, 6.584, 22.069], [4.453, 1.332, 22.356], [0.645, 4.836, 23.881], [3.922, 7.67, 14.989], [8.293, 10.083, 21.872], [7.041, 10.083, 23.455], [9.704, 4.833, 22.356], [8.336, 8.333, 23.829], [8.146, 6.353, 16.093], [0.645, 8.33, 23.882], [3.536, 6.49, 19.52], [0.369, 10.433, 18.883], [6.956, 4.303, 19.704], [1.695, 5.919, 18.942], [3.856, 7.35, 17.658], [8.578, 6.585, 18.253], [8.292, 6.583, 21.873], [0.32, 6.582, 22.062], [5.893, 4.833, 23.88], [4.494, 10.033, 18.043], [4.97, 2.425, 14.842], [4.457, 4.833, 22.351], [5.892, 1.332, 23.882], [3.039, 3.078, 21.868], [3.084, 1.334, 23.831], [4.278, 4.7, 20.164], [8.29, 3.086, 21.871], [1.735, 0.954, 19.783], [5.572, 10.084, 22.063], [5.974, 8.393, 14.164], [6.482, 7.603, 16.399], [1.99, 1.991, 12.85], [10.377, 10.069, 14.612], [3.303, 4.811, 15.002], [5.712, 6.466, 18.882], [0.434, 2.263, 15.182], [6.558, 3.85, 13.966], [9.274, 3.397, 15.933], [3.624, 6.249, 13.294], [7.038, 1.724, 19.634], [4.62, 8.121, 12.38], [3.265, 9.203, 16.386], [10.063, 5.333, 11.419], [8.671, 6.232, 12.619], [5.733, 5.951, 14.071], [2.79, 2.707, 14.636], [8.535, 7.977, 14.527], [7.168, 4.708, 11.863], [4.827, 5.872, 16.242]]}, "structure_after_r2SCAN": {"cell_angstrom": [10.5, 10.5, 29.0], "elements": "O O O Si O O Si Si O O O O O O Si O O Si Si O O O Si O O Si Si Si Si O O O Si Si O O O O O O O O O Si O Si O O O O O O Si Si Si O Si O Si O Si O O Si O Si Si O O O O O O O Hf O O O Hf O O O Hf O O O O Hf Hf Hf O Hf Hf Hf O Hf Hf O Hf O Hf Hf O O O Hf Hf O O O O O Hf O O O Hf O O O Hf Hf O Hf O Hf Hf O O O O O O O O O Hf O O O O O O O Eu O O O O O O Eu Eu Eu O O Eu O Eu O Eu O O Eu", "tags": "00101011101100111000011000001111010101111000110011001100011111110000110021212221121112122211212111211121221221111212221222212111111222112222121211111111111111111111", "positions_angstrom": [[1.993, 1.491, 8.711], [4.124, 2.274, 7.314], [2.249, 8.922, 12.222], [9.264, 4.665, 5.79], [0.388, 10.4, 11.006], [5.684, 2.677, 5.283], [4.93, 10.074, 9.325], [3.802, 4.027, 11.048], [8.674, 8.753, 9.788], [8.797, 4.752, 7.344], [10.147, 5.78, 16.289], [0.691, 5.584, 9.07], [2.145, 7.383, 7.774], [10.11, 0.345, 8.466], [6.405, 5.252, 10.43], [10.269, 8.355, 12.537], [3.506, 3.468, 9.584], [0.971, 0.713, 7.704], [4.201, 2.12, 5.708], [4.209, 0.537, 5.346], [8.827, 8.846, 5.799], [4.701, 2.884, 11.848], [8.723, 10.228, 9.074], [0.707, 1.694, 6.421], [6.186, 9.282, 5.779], [2.077, 8.446, 6.541], [9.853, 7.606, 6.109], [4.667, 9.713, 6.167], [5.262, 1.392, 11.556], [3.596, 9.549, 10.102], [6.741, 1.572, 12.216], [6.534, 4.322, 9.097], [0.854, 7.152, 8.739], [8.24, 1.014, 11.899], [7.365, 2.613, 7.413], [4.809, 5.321, 10.842], [4.688, 10.034, 7.755], [7.359, 8.04, 11.998], [9.012, 3.754, 9.506], [0.932, 7.991, 10.107], [4.505, 0.159, 12.311], [10.065, 7.369, 7.736], [2.804, 2.816, 5.135], [7.881, 3.848, 8.331], [5.246, 1.056, 9.962], [0.627, 0.984, 15.292], [1.689, 9.894, 7.146], [1.978, 3.761, 7.412], [2.753, 4.489, 12.149], [7.025, 6.651, 9.877], [3.549, 8.567, 5.866], [7.71, 10.076, 7.803], [3.752, 9.313, 11.706], [10.4, 4.525, 10.024], [2.926, 2.761, 8.281], [8.186, 3.61, 5.116], [1.425, 3.113, 6.027], [6.115, 9.114, 9.814], [9.44, 9.252, 13.673], [10.388, 1.104, 16.747], [7.262, 8.163, 10.408], [2.223, 0.816, 15.395], [9.365, 2.08, 12.281], [0.83, 8.931, 11.405], [9.304, 6.249, 5.373], [7.235, 2.443, 5.791], [7.643, 9.903, 6.192], [7.726, 0.898, 5.5], [8.238, 0.707, 10.29], [0.883, 3.275, 10.22], [0.268, 4.088, 5.456], [0.856, 7.983, 5.558], [8.405, 5.218, 23.568], [7.047, 8.769, 19.616], [1.861, 3.465, 23.192], [9.886, 3.802, 18.006], [8.403, 1.719, 23.564], [0.39, 10.466, 21.807], [9.776, 8.716, 22.094], [4.532, 1.69, 20.03], [8.547, 5.063, 14.355], [0.388, 3.468, 21.805], [5.854, 8.827, 17.882], [7.544, 2.324, 15.504], [9.505, 5.338, 20.019], [3.113, 10.473, 21.609], [4.186, 8.762, 19.975], [1.862, 10.466, 23.195], [1.862, 6.965, 23.188], [7.113, 6.966, 23.196], [1.919, 9.718, 18.161], [5.408, 3.356, 19.332], [4.528, 8.718, 22.091], [3.325, 10.645, 19.437], [3.156, 8.718, 23.561], [7.926, 10.598, 19.486], [7.515, 6.681, 19.625], [7.119, 10.502, 17.65], [7.109, 3.466, 23.193], [8.381, 10.246, 12.935], [8.642, 3.43, 19.547], [10.491, 5.752, 18.231], [0.713, 1.717, 23.621], [5.356, 10.198, 15.397], [3.156, 5.216, 23.559], [9.776, 1.716, 22.093], [0.671, 1.806, 11.451], [5.965, 8.72, 23.621], [5.638, 3.465, 21.803], [7.006, 5.075, 16.371], [9.554, 1.624, 19.908], [9.644, 9.607, 19.316], [5.916, 1.456, 16.271], [3.114, 6.968, 21.605], [5.135, 2.938, 17.489], [5.64, 6.968, 21.806], [4.523, 1.716, 22.093], [0.715, 5.219, 23.618], [3.959, 7.838, 14.805], [8.364, 10.467, 21.61], [7.111, 10.466, 23.193], [9.774, 5.217, 22.094], [8.406, 8.716, 23.566], [8.222, 6.512, 15.993], [0.715, 8.714, 23.619], [3.623, 6.884, 19.339], [0.432, 10.959, 18.579], [7.028, 4.697, 19.512], [1.808, 6.298, 18.726], [3.942, 7.734, 17.488], [8.712, 6.885, 18.052], [8.362, 6.966, 21.61], [0.39, 6.966, 21.799], [5.964, 5.216, 23.618], [4.521, 10.456, 17.804], [4.997, 2.436, 14.77], [4.527, 5.216, 22.089], [5.962, 1.716, 23.619], [3.109, 3.462, 21.606], [3.155, 1.718, 23.569], [4.347, 5.081, 19.933], [8.36, 3.47, 21.609], [1.822, 1.421, 19.5], [5.642, 10.467, 21.8], [6.039, 8.541, 14.02], [6.588, 7.806, 16.265], [2.219, 1.708, 12.461], [10.482, 10.17, 14.51], [3.374, 4.953, 14.918], [5.766, 6.845, 18.704], [0.468, 2.465, 14.632], [6.564, 3.869, 13.91], [9.394, 3.497, 15.806], [3.648, 6.334, 13.177], [7.121, 2.117, 19.366], [4.675, 8.114, 12.165], [3.25, 9.46, 16.126], [10.139, 5.323, 11.377], [8.709, 6.277, 12.555], [5.793, 6.06, 14.004], [2.879, 2.882, 14.202], [8.636, 8.079, 14.472], [7.166, 4.766, 11.762], [4.891, 6.004, 16.19]]}, "run_times": ["melt and quench of 2 cells with the learned potential PET-MAD, 64 runs (164 atoms): 2,331 to 5,099 s each on 4 vCPUs (AMD EPYC, Intel Xeon).", "r²SCAN relaxation in VASP, 128 runs (164 atoms): 930 to 4,250 s each on 16 vCPUs (AMD EPYC, Intel Xeon).", "HSE06 single point in VASP, 4 runs (164 atoms): 1,273 to 1,551 s each on 16 vCPUs (AMD EPYC)."]}